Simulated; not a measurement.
{"film": "amorphous In–Ga oxide (In:Ga = 1:1)", "defect": "an oxygen vacancy", "method": "Plane-wave PAW DFT in VASP 6.6.1, with the potentials In_d, Ga_d_GW, Zn, O and H, at 450 eV, in a periodic amorphous cell of about 72 metal atoms, made self-consistent at the one k-point (¼, ¼, ¼). Each run begins with a rough one in PBEsol, which in a charged cell gives a BRMIX warning, as it starts from neutral atoms. Every run is a single point at a structure that r²SCAN relaxed in our DFT code, in a cell that a learned potential had quenched. A defect's structure is a minimum from a search about one site. It needn't be the lowest there, nor its charge the stable one. The cell has one defect for about 100 O, and a uniform background cancels any charge. Its O are matched to the perfect film's by the least movement, which also names any vacant site, and a distance from the defect is from the nearest of that site and its H. r²SCAN and LAK are meta-GGAs, and HSE06 is a screened hybrid. A hyperfine coupling, as ESR or ENDOR sees it, is between the cell's one unpaired electron and a nucleus, with the atoms at rest, scalar relativity and no spin–orbit coupling. It has an isotropic (Fermi contact) part and a dipolar one, and its principal values include both. The core's polarisation is included for O, and left out for the metals. The nuclear g-factors are 5.586 for ¹H, −0.758 for ¹⁷O, 1.231 for ¹¹⁵In, 1.344 for ⁶⁹Ga and 0.350 for ⁶⁷Zn, from PySCF's table. An atom's spin is that within its own sphere, so the atoms' spins add up to less than one, and H's small sphere holds only about 37% of a neutral H atom's. The spread is the share of the atoms over which the spin lies, by the participation ratio of their spins' sizes. The pattern's standard deviation is that in field of all the ESR lines together, resolved splittings included, from the couplings of all the cell's In, Ga and H, taken as those isotopes, over all directions, at a g of 2 and in a much greater field. It isn't one line's width, and where one nucleus gives most of it, ESR may see separate lines. In, Ga and Zn count as bonded to O within 2.65, 2.35 and 2.5 Å, and to H within 2.45, 2.2 and 2.25, and H to O within 1.3.", "film's_making": "The film is modelled by 8 cubic, periodic and stoichiometric cells of 180 atoms, with no surface and no hydrogen of their own. A learned potential cooled each from a melt, at 10 K/ps from 1,900 to 700 K, at no pressure. r²SCAN relaxed the cells to zero pressure, though a cube keeps a shear stress of about 1 GPa, and aged them: it put a vacancy (neutral, and +2) or a proton at each O, or a hydride beside each metal atom, relaxed, undid that and relaxed again, and kept any form that was over 0.04 eV lower with no O–O or metal–metal bond. A wider search can still find lower ones. A sputtered or ALD film isn't made so, and its structure may differ.", "known_errors": "Such a form is almost never the stable one, and many sites have none. Of about 2,100, 99% lay over the mean of the two neighbouring charges in HSE06, and a neutral H atom by 1.7 to 3.2 eV. In eight small radicals in r²SCAN, each element's largest principal values were on average within 3% of those of PySCF with all electrons. In another, whose spin lies in a p orbital of O, r²SCAN's isotropic part there was 50% too large, and HSE06's 4%. At a Zn with spin in its d shell, the core's term that is left out can exceed the isotropic coupling. In six defects' cells in r²SCAN, four k-points moved the largest isotropic coupling by at most 3%, though in three the gap closed, so a larger cell, which wasn't tried, might not hold the electron so. LAK's and HSE06's values are at r²SCAN's structure, and would differ at their own. No second code has repeated a film.", "lab_check": "Against the largest principal values at ten nuclei, of interstitial Zn in ZnSe, H in CaF₂, muonium in MgO and the radicals ZnH, GaO and InO, HSE06's median miss was 5%, with eight within 30%, which passes our bars of 15% and three quarters. r²SCAN's was 5%, and LAK's 6%. But the only Ga and In among them, in GaO and InO, were 46 and 68% too small in HSE06, 30 and 44% in r²SCAN, and 10 and 12% in LAK. We found no measured coupling of a vacancy, or in a film.", "series": "Hyperfine couplings: oxygen vacancies in amorphous In–Ga oxide (In:Ga = 1:1)", "cell": {"name": "cell 4, site 131", "atoms_with_no_defect": "In36 Ga36 O108", "side_Å": 13.31, "film's_density_g/cm³": 6.02}, "charge": "+1", "metals_about_the_vacant_site_in_the_perfect_film": "In2Ga", "atoms_within_4_Å_of_the_defect_or_described_below,_by_their_numbers_in_this_cell,_xyz_in_Å": "the vacant site: 0.00 0.00 0.00; Ga 51: 0.08 1.22 -1.56; In 29: 0.87 0.74 1.80; In 7: -1.66 -1.22 0.68; O 100: -0.89 -0.23 2.47; O 103: 2.51 1.03 0.60; O 109: 1.61 0.66 -2.35; O 150: -2.90 0.00 -0.52; O 127: -0.26 2.90 -0.99; O 148: -1.14 0.71 -2.83; O 121: -0.21 2.47 2.15; O 131: 2.76 -1.70 -0.72; O 140: -1.50 -2.92 -0.56; O 114: 0.04 -1.85 -2.93; Ga 48: 3.64 -0.18 -0.24; O 115: -0.81 -3.02 1.90; In 14: 2.08 -1.43 -2.70; Ga 46: -1.93 3.45 -0.48; In 31: -1.94 1.70 3.07", "electrons": "one more than O²⁻, OH⁻, H⁻ and H₂ need", "spin's_spread": {"r²SCAN": 0.071, "LAK": 0.07, "HSE06": 0.064}, "atom_with_the_most_spin_in_its_sphere": {"r²SCAN": "Ga 51", "LAK": "Ga 51", "HSE06": "Ga 51"}, "nuclei,_which_are_any_H_and_the_atoms_with_the_most_spin_or_contact_density": [{"nucleus": "⁶⁹Ga of atom 51", "neighbours": "O at 1.81, 1.81 and 1.83 Å; nearest metal Ga at 3.04 Å", "from_the_defect_Å": 1.98, "in_the_perfect_film": "O at 1.83, 1.85, 1.85 and 1.85 Å; nearest metal Ga at 3.03 Å", "moved_from_there_Å": 0.13, "spin_in_s,_p_and_d": {"r²SCAN": "0.038 0.052 0.010", "LAK": "0.037 0.050 0.010", "HSE06": "0.037 0.052 0.010"}, "isotropic_coupling_MHz": {"r²SCAN": 728, "LAK": 723, "HSE06": 686}, "principal_values_MHz": {"r²SCAN": [690, 692, 801], "LAK": [682, 684, 803], "HSE06": [649, 651, 760]}}, {"nucleus": "¹⁷O of atom 100", "neighbours_(and_how_many_O_each_metal_has)": "In at 2.12 Å (4 O), In at 2.19 Å (5 O), In at 2.27 Å (7 O), In at 2.28 Å (5 O)", "from_the_defect_Å": 2.64, "in_the_perfect_film": "In at 2.17 Å (5 O), In at 2.17 Å (5 O), In at 2.19 Å (6 O), In at 2.31 Å (6 O)", "moved_from_there_Å": 0.16, "spin_in_s,_p_and_d": {"r²SCAN": "0.008 0.060 0.000", "LAK": "0.008 0.066 0.000", "HSE06": "0.009 0.061 0.000"}, "isotropic_coupling_MHz": {"r²SCAN": -78, "LAK": -76, "HSE06": -82}, "principal_values_MHz": {"r²SCAN": [-65, -66, -102], "LAK": [-64, -65, -99], "HSE06": [-69, -70, -108]}}, {"nucleus": "¹¹⁵In of atom 29", "neighbours": "O at 2.06, 2.07, 2.10 and 2.12 Å; nearest metal Ga at 3.18 Å", "from_the_defect_Å": 2.13, "in_the_perfect_film": "O at 2.09, 2.09, 2.09, 2.13 and 2.17 Å; nearest metal Ga at 3.21 Å", "moved_from_there_Å": 0.04, "spin_in_s,_p_and_d": {"r²SCAN": "0.031 0.019 0.009", "LAK": "0.029 0.018 0.009", "HSE06": "0.036 0.020 0.009"}, "isotropic_coupling_MHz": {"r²SCAN": 949, "LAK": 830, "HSE06": 1002}, "principal_values_MHz": {"r²SCAN": [922, 927, 998], "LAK": [801, 806, 884], "HSE06": [973, 978, 1057]}}, {"nucleus": "¹⁷O of atom 103", "neighbours_(and_how_many_O_each_metal_has)": "Ga at 1.85 Å (4 O), Ga at 1.89 Å (4 O), In at 2.06 Å (4 O)", "from_the_defect_Å": 2.78, "in_the_perfect_film": "Ga at 1.84 Å (4 O), Ga at 1.86 Å (4 O), In at 2.09 Å (5 O)", "moved_from_there_Å": 0.12, "spin_in_s,_p_and_d": {"r²SCAN": "0.006 0.038 0.000", "LAK": "0.006 0.041 0.000", "HSE06": "0.007 0.036 0.000"}, "isotropic_coupling_MHz": {"r²SCAN": -57.0, "LAK": -57.6, "HSE06": -60.1}, "principal_values_MHz": {"r²SCAN": [-49.3, -49.6, -72.2], "LAK": [-49.9, -50.1, -72.9], "HSE06": [-52.3, -52.8, -75.0]}}, {"nucleus": "¹¹⁵In of atom 7", "neighbours": "O at 2.09, 2.11, 2.11, 2.19 and 2.34 Å; nearest metal In at 3.05 Å", "from_the_defect_Å": 2.17, "in_the_perfect_film": "O at 2.10, 2.12, 2.14, 2.14, 2.31 and 2.36 Å; nearest metal In at 3.08 Å", "moved_from_there_Å": 0.08, "spin_in_s,_p_and_d": {"r²SCAN": "0.018 0.015 0.005", "LAK": "0.016 0.014 0.006", "HSE06": "0.020 0.015 0.005"}, "isotropic_coupling_MHz": {"r²SCAN": 523, "LAK": 430, "HSE06": 549}, "principal_values_MHz": {"r²SCAN": [503, 503, 565], "LAK": [408, 408, 474], "HSE06": [526, 527, 593]}}, {"nucleus": "¹¹⁵In of atom 31", "neighbours": "O at 2.10, 2.19, 2.23, 2.27, 2.31, 2.49 and 2.62 Å; nearest metal Ga at 3.13 Å", "from_the_defect_Å": 4.01, "in_the_perfect_film": "O at 2.11, 2.19, 2.22, 2.26, 2.28 and 2.44 Å; nearest metal Ga at 3.13 Å", "moved_from_there_Å": 0.11, "spin_in_s,_p_and_d": {"r²SCAN": "0.003 0.000 0.000", "LAK": "0.003 0.000 0.000", "HSE06": "0.003 0.000 0.000"}, "isotropic_coupling_MHz": {"r²SCAN": 100, "LAK": 71, "HSE06": 95}, "principal_values_MHz": {"r²SCAN": [100, 100, 102], "LAK": [70, 71, 72], "HSE06": [94, 94, 97]}}], "ESR_pattern's_standard_deviation_mT": {"whole": {"r²SCAN": 116.8, "LAK": 101.5, "HSE06": 121.9}, "without_the_nucleus_that_adds_most": {"r²SCAN": 64.3, "LAK": 54.9, "HSE06": 65.3}}, "run_times": ["r²SCAN single point with spin, and hyperfine couplings, in VASP (179 atoms): 2,434 s on 16 vCPUs (Intel Xeon).", "LAK single point with spin, and hyperfine couplings, in VASP (179 atoms): 3,722 s on 16 vCPUs (AMD EPYC).", "HSE06 single point with spin, and hyperfine couplings, in VASP (179 atoms): 2,658 s on 32 vCPUs (Intel Xeon)."]}